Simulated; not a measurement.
{"formula": "RbZn(HSeO3)2Br", "space_group": "P2/c", "property": "band gap", "method": {"name": "HSE06, without phonons or spin–orbit coupling, but for the values that name the coupling", "program": "dft"}, "notes": ["Coordinates of k are in the reciprocal axes of the conventional cell."], "structure": {"cell": {"a": 6.489, "b": 6.264, "c": 10.732, "beta": 103.35}, "sites": [["Rb", "2e", 0, 0.167, 0.25], ["Zn", "2f", 0.5, 0.5521, 0.25], ["H", "4g", 0.0667, 0.3421, 0.59], ["Se", "4g", 0.295, 0.3157, 0.9869], ["Br", "2f", 0.5, 0.9436, 0.25], ["O", "4g", 0.035, 0.2203, 0.9239], ["O", "4g", 0.2464, 0.4534, 0.1145], ["O", "4g", 0.3133, 0.4879, 0.3827]], "relaxed_in": "r²SCAN", "starting_structure": "a calculated one from the Materials Project"}, "values": {"band_gap_eV": 5.56, "gap_type": "indirect", "valence_top_at": "zone-boundary point k = (0, 0.5, 0)", "conduction_bottom_at": "Γ", "least_direct_gap_eV": 5.67, "least_direct_gap_at": "Γ", "band_gap_with_spin_orbit_eV": 5.53}, "ground_state": {"method": "r²SCAN", "program": "dft", "energy_above_hull_meV_per_atom": 0, "band_gap_eV": 4.69, "magnetic_order": "none"}, "notes_on_the_results": {"notes": ["The gap with spin–orbit coupling is HSE06's, less the 0.03 eV that the coupling takes from the gap in r²SCAN on this structure."], "on_the_method": {"known_error": "In our tests on crystals other than halides to which it gave 4 to 6 eV, HSE06 missed 14 measured band gaps by 0.4 eV on average, nearly always too narrow, and 28 edges of absorption by as much, either way."}}, "run_times": {"this_property": ["HSE06 single point with band energies (26 atoms, 12 k-points, bands at 6 k-points): 34 s on 16 vCPUs (AMD EPYC).", "r²SCAN+SOC single point with band energies (26 atoms, 24 k-points, with a search for the band edges over many further k-points): 28 s on 16 vCPUs (AMD EPYC).", "Together these used 17 vCPU-minutes.", "Of these, the runs added for a study of the band edges with spin–orbit coupling (methods run: r²SCAN+SOC) used 7.5 vCPU-minutes.", "A calculation may also rest on runs that weren't added for it."]}}